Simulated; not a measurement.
{"step": "the O vacancy + H₂ → 2 H on its cations", "site": "a vacancy of O", "place": "1.3 Å into the amorphous In₃GaZn₂O₈ from interface 1, amorphous In₃GaZn₂O₈ under amorphous Al₂O₃", "stack": "amorphous Al₂O₃ on amorphous In₃GaZn₂O₈", "series": ["the reactions of one O vacancy (at O117, a vacancy of O) in a stack of amorphous Al₂O₃ on amorphous In₃GaZn₂O₈, by the reagent", "the step the O vacancy + H₂ → 2 H on its cations, at the O vacancy of amorphous In₃GaZn₂O₈ in a stack of amorphous Al₂O₃ on amorphous In₃GaZn₂O₈, by its depth at interface 1, amorphous In₃GaZn₂O₈ under amorphous Al₂O₃", "the O vacancy + H₂ → 2 H on its cations, at the vacancy that O117 leaves in a stack of amorphous Al₂O₃ on amorphous InGa₃Zn₂O₈, and in stacks made from the same glass, by the channel's share of In among In and Ga"], "model": "The clean cell has 270 atoms and is 11.0 × 11.0 Å in the plane. It repeats 15 Å of amorphous In₃GaZn₂O₈ and 12 Å of amorphous Al₂O₃, with no vacuum. The periodic stack has 15 Å of amorphous In₃GaZn₂O₈ and 12 Å of amorphous Al₂O₃, with two abrupt interfaces and no hydrogen. Both glasses were melted and quenched together, with walls to keep their cations from mixing, on the learned potential NEP89, and then annealed on the learned potential PET-MAD, while a restraint kept the layers from polarising along the normal. This one was chosen from 8 that r²SCAN relaxed, by their energies, gaps, built-in fields and odd coordinations. It was quenched as InGaZnO₄, and In then replaced half of the Ga, evenly in depth and on the sites with more neighbours. r²SCAN aged it by keeping whichever of 882 local disturbances lowered it, and relaxed its atoms and its period at a fixed area. The glass rearranged on that replacement, with atoms moving by up to 2.1 Å, so a site may have other neighbours than in the InGaZnO₄ stack. It is one model of many possible local structures.", "method": "Plane-wave PAW DFT in our DFT code, with waves that fade out about a cutoff of 510 eV and end at 561, the one k-point (¼, ¼, ¼) and 0.01 eV of Gaussian smearing. A model of springs sketched routes for this step, with its possible partners and the sides from which they meet. A learned potential followed those, and proposed 2 routes. The meta-GGA r²SCAN took a single point at each one's top, and relaxed the ends of each, with all atoms free in a fixed lattice. It ran a climbing-image nudged elastic band of five inner images on 1 of them. The screened hybrid HSE06 then relaxed that route's ends and band again. The values in the double range-separated hybrid HISS are single points on HSE06's structures. The values in r²SCAN+rVV10 and the GGA RPBE are single points on r²SCAN's structures. The periodic images of each stage's fitted dipole are removed by this study's own model of layered dielectrics. Every functional's start, top and end were solved with a search for lower electronic states. This is one step at one site of one model, and another mechanism can be lower. The energies have no vibrations, tunnelling or temperature.", "known_errors": "Against 10 measured activation energies of H₂'s reaction with dangling bonds and of the H's loss, with zero-point terms, HSE06 was 0.35 eV off on average (16% of their size). That missed our marks, but beat predicting no change between like cases. The others' mean misses were: HISS 0.36 eV (17%), r²SCAN 0.39 eV (18%). At the Si and Ge of a channel, its barriers counted from H₂ in the gas were on average 0.33 eV too low (21%), and its energies to free an H atom 0.48 eV too high (18%). Some of the measured barriers count from H₂ dissolved in the oxide, which could move that first error by 0.1 eV (6%) either way. Those are all in Si, SiGe, SiC or SiO₂, and no other material's, passivant's or step's energy was checked. In 162 cases drawn at random, a wider search from another seed found a top over 0.1 eV lower in r²SCAN for 11, by up to 1.05 eV (65% of its barrier). In 124 cases, VASP's r²SCAN barrier on the same structures differed by 0.01 eV on average (0.9%). A site alone was relaxed once from the clean stack's structure, with no search for lower forms. ", "notes": ["In HSE06 the program warned that an end may lie above its minimum, which would make the barrier from it too low."], "conventions": "The reaction energy is the end's less the start's. Each is this route's own local minimum, with the reactants or the products side by side, and their lowest form can lie well under it. Atoms keep their numbers in the clean stack, but for added ones and the site's own H, which follow those, and z runs across the layers. Each near atom is given in one periodic image, so a bond may cross the cell's edge. An IAO charge is an atom's charge in our DFT code's intrinsic atomic orbitals.", "bonds_in_HSE06": {"broken": ["Ga8–In25", "In38–O132", "Zn44–O264", "H271–H272"], "formed": ["Ga8–H272", "Ga11–O264", "In25–H272", "In38–H271", "In39–H271", "Zn44–O104", "O134–Al171"]}, "barrier_eV": {"HSE06": 0.62, "HISS": 0.68, "r²SCAN": 0.61, "r²SCAN+rVV10": 0.63, "RPBE": 0.67}, "reverse_barrier_eV": {"HSE06": 1.42, "HISS": 1.67, "r²SCAN": 1.32, "r²SCAN+rVV10": 1.31, "RPBE": 1.03}, "reaction_energy_eV": {"HSE06": -0.8, "HISS": -0.99, "r²SCAN": -0.71, "r²SCAN+rVV10": -0.68, "RPBE": -0.37}, "eV over the neutral site alone and H₂ in the gas": {"start": {"HSE06": 0.35, "HISS": 0.28, "r²SCAN": 0.24, "r²SCAN+rVV10": 0.12, "RPBE": 0.69}, "top": {"HSE06": 0.97, "HISS": 0.96, "r²SCAN": 0.85, "r²SCAN+rVV10": 0.75, "RPBE": 1.36}, "end": {"HSE06": -0.45, "HISS": -0.7, "r²SCAN": -0.47, "r²SCAN+rVV10": -0.56, "RPBE": 0.32}}, "agreement_of_the_functionals": {"spread_of_the_barrier": "0.07 eV, or 11% of HSE06's barrier", "all_give_the_reaction_energy_one_sign": true}, "paths": {"HSE06": {"distance_along_it_angstrom": [0.0, 1.09, 2.7, 4.29, 5.59, 7.11, 8.44], "uncorrected_energy_eV": [0.0, 0.01, 0.19, 0.62, -0.58, -0.82, -0.81], "lengths_angstrom": {"Ga8–In25": [2.72, 2.71, 2.71, 2.88, 3.16, 3.17, 3.17], "Ga8–H272": [4.16, 4.24, 3.0, 2.08, 1.64, 1.66, 1.66], "Ga11–O264": [2.67, 2.66, 2.38, 2.18, 2.15, 2.12, 2.15], "In25–H271": [3.49, 3.13, 2.96, 2.93, 3.35, 4.58, 5.19], "In25–H272": [3.12, 3.27, 2.56, 2.31, 2.04, 2.04, 2.04], "In31–H271": [4.1, 3.35, 3.14, 2.96, 3.49, 4.39, 4.63], "In38–O132": [2.24, 2.24, 2.22, 2.21, 2.22, 2.27, 2.82], "In38–H271": [3.83, 4.45, 4.75, 5.25, 4.45, 3.06, 2.07], "In39–H271": [2.7, 2.75, 2.56, 1.97, 1.74, 1.71, 1.75], "Zn44–O104": [2.74, 2.71, 2.43, 2.16, 2.11, 2.09, 2.15], "Zn44–O264": [2.04, 2.04, 2.23, 2.54, 2.62, 2.71, 2.65], "O134–Al171": [2.55, 2.41, 2.06, 2.07, 2.07, 2.08, 2.2], "H271–H272": [0.75, 0.74, 0.75, 0.94, 2.53, 3.78, 4.28]}}, "r²SCAN": {"distance_along_it_angstrom": [0.0, 1.03, 2.3, 3.52, 4.81, 6.26, 7.64], "uncorrected_energy_eV": [0.0, 0.09, 0.31, 0.61, -0.46, -0.67, -0.71], "lengths_angstrom": {"Ga8–In25": [2.72, 2.71, 2.71, 2.88, 3.15, 3.16, 3.16], "Ga8–H272": [4.09, 3.45, 2.74, 2.05, 1.63, 1.64, 1.65], "Ga11–O264": [2.65, 2.56, 2.35, 2.22, 2.19, 2.15, 2.21], "In25–H271": [3.5, 3.12, 2.93, 2.92, 3.35, 4.53, 5.17], "In25–H272": [3.08, 2.69, 2.51, 2.32, 2.05, 2.07, 2.06], "In31–H271": [4.07, 3.69, 3.07, 2.98, 3.54, 4.34, 4.57], "In38–O132": [2.26, 2.25, 2.23, 2.23, 2.23, 2.29, 2.85], "In38–H271": [3.76, 4.28, 4.79, 5.18, 4.37, 3.03, 2.01], "In39–H271": [2.72, 2.88, 2.4, 1.97, 1.75, 1.73, 1.76], "Zn44–O104": [2.71, 2.64, 2.4, 2.19, 2.14, 2.11, 2.18], "Zn44–O264": [2.04, 2.07, 2.22, 2.44, 2.52, 2.64, 2.56], "O134–Al171": [2.56, 2.2, 2.08, 2.1, 2.11, 2.14, 2.24], "H271–H272": [0.75, 0.74, 0.76, 0.95, 2.54, 3.73, 4.24]}}}, "hydrogen's_vibrations_in_r²SCAN": {"moving_atoms_with_all_others_held": ["H271", "H272"], "harmonic_modes_per_cm": {"start": [218, 316, 473, 514, 561, 4334], "top": [375, 645, 853, 1080, 1157, 1514], "end": [640, 769, 835, 879, 1573, 1696], "H₂ in the gas": [4437]}, "note": "The top's unstable mode needs atoms that are held here, so it isn't among these, and the top's zero-point term keeps a mode too many.", "zero_point_energy_to_add_eV": {"barrier": {"H": -0.049, "D": -0.035}, "top_over_H₂_in_the_gas": {"H": 0.07, "D": 0.05}, "reverse_barrier": {"H": -0.047, "D": -0.034}, "reaction_energy": {"H": -0.002, "D": -0.001}}}, "rates": {"about": "Estimates as (kT/h) exp(−barrier/kT), with any zero-point term above, and with no entropy or tunnelling. They are for atoms that already lie as at that end, so the supply of a reactant isn't in them. A barrier under 0.15 eV has none, nor has a path with no top between its ends, or an end that is held or that lies over a dip. The isotope ratio is from the harmonic partition functions of the modes above. An error of 0.1 eV is a factor of 18 at 125 °C, and of 6 at 400 °C.", "forward at 125 °C": {"log10_per_second": {"HSE06": 5.7, "HISS": 4.9, "r²SCAN": 5.8, "r²SCAN+rVV10": 5.6, "RPBE": 5.1}, "spread_in_decades": 0.9, "rate_over_that_with_D_for_every_moving_H": 2.3}, "forward at 400 °C": {"log10_per_second": {"HSE06": 8.9, "HISS": 8.4, "r²SCAN": 8.9, "r²SCAN+rVV10": 8.8, "RPBE": 8.5}, "spread_in_decades": 0.5, "rate_over_that_with_D_for_every_moving_H": 1.8}, "reverse at 125 °C": {"log10_per_second": {"HSE06": -4.5, "HISS": -7.6, "r²SCAN": -3.2, "r²SCAN+rVV10": -3.1, "RPBE": 0.5}, "spread_in_decades": 8.1, "rate_over_that_with_D_for_every_moving_H": 1.4}, "reverse at 400 °C": {"log10_per_second": {"HSE06": 2.9, "HISS": 1.0, "r²SCAN": 3.6, "r²SCAN+rVV10": 3.7, "RPBE": 5.8}, "spread_in_decades": 4.8, "rate_over_that_with_D_for_every_moving_H": 1.1}}, "electrons_in_HSE06": {"gap of amorphous In₃GaZn₂O₈, eV": 2.26, "start": {"iao_charges": {"H271": 0.0, "H272": 0.04, "Ga8": 0.73, "In25": 0.95, "In31": 1.23}, "localised orbitals over the valence edge of amorphous In₃GaZn₂O₈": [{"eV": 1.53, "spin": "both", "filling": 1.0, "largest_shares": {"Ga8": 0.26, "In25": 0.2, "O204": 0.09, "O225": 0.07}}]}, "top": {"iao_charges": {"H271": -0.12, "H272": 0.03, "Ga8": 0.82, "In25": 1.09, "In31": 1.23}, "localised orbitals over the valence edge of amorphous In₃GaZn₂O₈": [{"eV": 1.63, "spin": "both", "filling": 1.0, "largest_shares": {"H271": 0.15, "H272": 0.13, "Ga8": 0.13, "In25": 0.1}}]}, "end": {"iao_charges": {"H271": -0.18, "H272": -0.19, "Ga8": 0.99, "In25": 1.27, "In31": 1.23}}}, "ends_in_HSE06": {"start": [{"atom": "H271", "bonds_angstrom": {"H272": 0.747}}, {"atom": "H272", "bonds_angstrom": {"H271": 0.747}}, {"atom": "Ga8", "bonds_angstrom": {"O253": 1.86, "O83": 1.862, "O204": 1.884, "In25": 2.716}, "bond_angles_degrees": [87.0, 92.3, 93.9, 106.5, 107.2, 162.1]}, {"atom": "In25", "bonds_angstrom": {"O106": 2.187, "O122": 2.225, "O229": 2.239, "O225": 2.269, "Ga8": 2.716}}, {"atom": "In31", "bonds_angstrom": {"O130": 1.983, "O70": 2.045, "O112": 2.061, "O206": 2.158}, "bond_angles_degrees": [84.7, 99.0, 100.1, 110.1, 113.7, 143.1]}], "end": [{"atom": "H271", "bonds_angstrom": {"In39": 1.749, "In38": 2.069}, "bond_angles_degrees": [137.6]}, {"atom": "H272", "bonds_angstrom": {"Ga8": 1.659, "In25": 2.044}, "bond_angles_degrees": [117.5]}, {"atom": "Ga8", "bonds_angstrom": {"H272": 1.659, "O253": 1.786, "O204": 1.818, "O83": 1.822}, "bond_angles_degrees": [98.6, 100.7, 102.6, 109.4, 121.5, 122.1]}, {"atom": "In25", "bonds_angstrom": {"H272": 2.044, "O106": 2.098, "O122": 2.111, "O229": 2.118, "O225": 2.151}}, {"atom": "In31", "bonds_angstrom": {"O130": 1.973, "O70": 2.022, "O112": 2.105, "O206": 2.142}, "bond_angles_degrees": [86.2, 94.7, 106.5, 107.2, 110.4, 149.2]}]}, "near_atoms_in_HSE06_angstrom": {"start": {"H272": [-1.97, -0.74, -0.5], "H271": [-1.91, -1.47, -0.63], "Ga8": [1.84, 0.43, 0.69], "In25": [-0.47, 0.17, 2.09], "O225": [-0.38, -2.07, 1.76], "In39": [-0.6, -0.82, -2.9], "O106": [-1.99, 1.48, 1.2], "O102": [0.05, -2.4, -1.55], "O130": [0.96, 2.85, -0.57], "Ga7": [0.16, -2.99, 0.23], "In31": [-0.79, 2.41, -1.39], "O218": [1.03, 0.35, -2.78], "O253": [3.09, 0.42, -0.69], "O70": [-1.87, 0.88, -2.22], "O83": [2.67, -0.99, 1.56], "O204": [2.18, 1.97, 1.73], "Al149": [1.13, 3.23, 1.12], "O264": [-3.47, -1.52, 1.63], "O229": [0.66, 1.15, 3.76], "Ga11": [-3.82, 1.08, 1.13], "O134": [-0.37, 3.53, 2.0], "O122": [-1.9, -0.48, 3.67], "O112": [-1.96, 3.82, -0.44], "O193": [-4.43, 0.24, -0.36], "In14": [-2.62, -3.43, 1.58], "Zn44": [-4.28, -1.67, -0.23], "O206": [-0.43, 3.0, -3.43], "Zn43": [-3.92, 0.76, -2.12], "Ga2": [0.27, -3.86, -2.74], "O138": [-3.56, -3.52, -0.29], "Al171": [0.01, 2.67, 4.37], "O104": [-3.77, -1.78, -2.92], "O72": [0.31, -2.76, -4.28], "O241": [-1.41, -4.67, -2.7], "In38": [-3.35, -3.8, -3.31], "O132": [5.48, -3.88, -3.88]}, "top, those over 0.1 Å from the start": {"H272": [0.0, 0.0, 0.0], "H271": [-0.63, -0.26, -0.64], "In25": [-0.5, 0.16, 2.25], "In39": [-0.76, -0.64, -2.57], "O106": [-1.96, 1.44, 1.31], "O130": [0.9, 2.77, -0.46], "In31": [-0.84, 2.59, -1.39], "O218": [1.0, 0.32, -2.88], "O70": [-2.05, 1.18, -2.2], "O264": [-3.34, -1.3, 1.67], "Ga11": [-3.75, 0.78, 1.19], "O134": [-0.21, 3.45, 2.32], "O122": [-1.84, -0.53, 3.79], "O112": [-1.98, 3.89, -0.29], "In14": [-2.66, -3.27, 1.58], "Zn44": [-4.19, -1.7, -0.69], "Zn43": [-4.02, 0.96, -2.07], "Al171": [0.03, 2.74, 4.24], "O104": [-3.82, -1.85, -2.81], "O72": [0.33, -2.98, -4.4]}, "end, those over 0.1 Å from the start": {"H272": [0.47, 0.24, 0.59], "H271": [-1.8, -2.05, -2.24], "Ga8": [2.11, 0.47, 0.69], "In25": [-0.58, 0.09, 2.34], "O225": [-0.29, -1.98, 1.81], "In39": [-0.71, -0.82, -2.86], "O106": [-1.9, 1.37, 1.33], "O102": [0.51, -2.39, -1.41], "O130": [1.01, 2.76, -0.47], "In31": [-0.66, 2.37, -1.43], "O218": [0.85, 0.45, -2.66], "O253": [3.17, 0.34, -0.74], "O70": [-1.94, 1.01, -2.22], "O204": [2.18, 1.9, 1.8], "O264": [-3.3, -1.25, 1.7], "Ga11": [-3.73, 0.8, 1.21], "O134": [-0.27, 3.44, 2.23], "O122": [-1.87, -0.57, 3.87], "O112": [-1.82, 3.75, -0.34], "In14": [-2.69, -3.24, 1.52], "Zn44": [-4.35, -1.56, -0.72], "Zn43": [-3.91, 0.95, -2.1], "Ga2": [0.48, -3.8, -2.64], "O138": [-3.6, -3.27, -0.36], "Al171": [0.03, 2.69, 4.27], "O104": [-4.04, -1.67, -2.84], "O241": [-1.19, -4.69, -2.56], "In38": [-3.03, -3.53, -2.99], "O132": [5.31, -3.87, -3.86]}}, "run_times": ["r²SCAN relaxation in our DFT code (270 atoms): 64 s on 16 vCPUs (AMD EPYC).", "r²SCAN single point with a search for lower states in our DFT code, 5 runs (269 to 271 atoms): 129 to 219 s each on 16 vCPUs (AMD EPYC).", "sketches of the reaction's routes from a model of springs: 6 s on 2 vCPUs (AMD EPYC).", "searches for saddles and their ends with a learned potential, and not DFT (271 atoms): 40 s on one shared H100.", "r²SCAN single point in our DFT code, 2 runs (271 atoms): 65 to 99 s each on 16 vCPUs (AMD EPYC).", "r²SCAN relaxation of a reaction's end in our DFT code, 5 runs (269 to 271 atoms): 121 to 184 s each on 16 vCPUs (AMD EPYC).", "r²SCAN elastic band in our DFT code (271 atoms): 1,904 s on 16 vCPUs (AMD EPYC).", "HSE06 relaxation in our DFT code (270 atoms): 32 s on one H200.", "HSE06 single point with a search for lower states in our DFT code (270 atoms): 598 s on 32 vCPUs (AMD EPYC).", "HSE06 relaxation of a reaction's end in our DFT code (271 atoms): 17 s on one H200.", "HSE06 relaxation of a reaction's end in our DFT code, 2 runs (269 to 271 atoms): 18 to 21 s each on one H100.", "HSE06 elastic band in our DFT code (271 atoms): 165 s on one H200.", "HSE06 single point with a search for lower states in our DFT code, 4 runs (269 to 271 atoms): 39 to 42 s each on one H200.", "HISS single point with a search for lower states in our DFT code (271 atoms): 54 s on one H100.", "HISS single point with a search for lower states in our DFT code (270 atoms): 909 s on 32 vCPUs (Intel Xeon).", "HISS single point with a search for lower states in our DFT code, 3 runs (269 to 271 atoms): 56 to 60 s each on one H200.", "RPBE single point with a search for lower states in our DFT code, 5 runs (269 to 271 atoms): 127 to 249 s each on 16 vCPUs (AMD EPYC, Intel Xeon).", "r²SCAN+rVV10 single point with a search for lower states in our DFT code, 5 runs (269 to 271 atoms): 171 to 187 s each on 16 vCPUs (AMD EPYC).", "r²SCAN displacements of hydrogen in our DFT code, 3 runs (271 atoms): 364 to 428 s each on 16 vCPUs (AMD EPYC)."]}